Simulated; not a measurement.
{"formula": "MnCo2Ga8", "space_group": "Cmmm", "property": "dilute substitutional solute", "of": {"solute": "In"}, "method": {"name": "r²SCAN supercell, relaxed in a fixed cell and corrected for its strain", "program": "dft", "known_error": "In pure non-magnetic metals, plain r²SCAN missed 22 measured heats of solution by 0.13 eV on average and up to 0.5, 32 changes of volume by 0.6 Å³ and up to 3.8, with transition metals' the worst, and 18 bindings with a vacancy by 0.07 eV and up to 0.2, and all three heats at saturation were 0.3 to 0.7 eV too high; no compound was checked; no magnet was checked in this functional."}, "notes": ["One atom of In took the place of one of Ga or Co or Mn in an antiferromagnetic supercell of 88 atoms that repeats every 10.6 Å, and the atoms were relaxed in the fixed cell. Each of six unlike sites was calculated.", "An element's sites are numbered in the order in which the structure lists them.", "The remaining notes are on the crystal's structure and ground state.", "r²SCAN puts the magnetic metals Cr, Fe and Co too low in energy beside many of their compounds, so one that has been made can seem unstable, most of all where that element is among its competing phases.", "r²SCAN can give a metal moments that are too large, or that the real one lacks, and can choose the wrong order."], "caution": "Some of these results are doubtful; see the notes after them.", "structure": {"cell": {"a": 8.168, "b": 10.494, "c": 4.155}, "sites": [["Mn", "2a", 0, 0, 0], ["Co", "4i", 0, 0.2449, 0], ["Ga", "4j", 0, 0.132, 0.5], ["Ga", "4j", 0, 0.3815, 0.5], ["Ga", "8p", 0.236, 0.3756, 0]], "relaxed_in": "r²SCAN", "starting_structure": "a calculated one from the Alexandria database"}, "values": {"replaces": "Ga", "site": ["Ga", "4j", 0, 0.3815, 0.5], "heat_of_solution_from_its_element_eV": 0.16, "chemical_potential_of_the_replaced_atom_for_that_heat_from_its_element_eV": -0.08, "heat_of_solution_at_saturation_eV": 0.16, "change_of_volume_Å3_per_solute_atom": 7.1}, "ground_state": {"method": "r²SCAN", "program": "dft", "energy_above_hull_meV_per_atom": 38, "magnetic_order": "antiferromagnetic", "kind_of_order_is_decided_in_this_method": false}, "notes_on_the_results": {"notes": ["Its heat of solution on Ga2 is 0.16 eV, counted from tetragonal In (space group I4/mmm). By these energies the host lies above a mixture of other phases, and so can't grow in equilibrium. The conditions that those would set stand in for its growth, with a chemical potential, counted from the element at 0 K, of −0.08 eV for Ga. The heat would be 0.36 eV on Ga3, 0.37 eV on Ga3, 0.60 eV on Ga1, 1.21 eV on Co and 2.12 eV on Mn. None of the compounds of In that were calculated would form first in that growth, so the heat at saturation is the same. The higher the heat at saturation, the less dissolves. The host lies 38 meV per atom above its competing phases of other formulas, and is taken as level with them for the chemical potentials, which is a convention: setting them by the host and some of those phases could move a heat by many times that much.", "With the In on Ga2, relaxing moves the nearest atoms: 6 Ga by 0.03 to 0.18 Å outwards; 2 Co by 0.06 Å outwards. The In ends 0.09 Å off the site, and as nearest neighbours has 6 Ga at 2.57 to 2.94 Å and 2 Co at 2.64 Å. By the cell's stress and the host's bulk modulus, each atom of In would swell the crystal by 7.1 Å³, or 44% of a mean atom's volume. The In has next to no moment.", "On Ga3 the In would change the volume by +7.7 Å³, and has 2 Co at 2.49 to 2.66 Å, 1 Mn at 2.63 Å and 4 Ga at 2.66 to 2.88 Å. On Ga3 it would change the volume by +7.9 Å³, and has 2 Co at 2.48 to 2.65 Å, 1 Mn at 2.62 Å and 4 Ga at 2.65 to 2.89 Å. On Ga1 it would change the volume by +8.6 Å³, and has 2 Co at 2.51 Å, 2 Mn at 2.59 Å and 2 Ga at 2.70 to 2.80 Å. On Mn it would change the volume by +16.4 Å³, and has 2 Co at 2.54 Å and 8 Ga at 2.64 to 2.69 Å.", "With the In on Co, a check fails. It changes the moments of atoms over 5.1 Å away by up to 0.5 μB, so the supercell has left the crystal's magnetic state. That bears only on a much dearer site's figure.", "No site between the atoms was calculated. Each cell was relaxed again after the In had been pushed 0.3 Å off its place, so that no symmetry could hold it. That lowered the cell's energy by 0.79 eV for the lone In on Co, and the results above are for that form. A lower form may still have been missed. Zero-point motion and the entropy of vibrations are left out.", "The remaining notes are on the crystal's structure and ground state.", "The magnetic order is undecided, since the lowest states are too close to rank with confidence.", "In its magnetic order, a distortion shifts atoms by up to 0.02 Å, which is averaged out in the structure that is given."]}, "run_times": {"this_property": ["Choice of a supercell: 2 s on 16 vCPUs (Intel Xeon).", "r²SCAN single point, 9 runs (spin-polarised): from 39 s (22 atoms, 480 k-points) to 31 min (88 atoms, 120 k-points) on 16 vCPUs, summing to 1.7 h.", "r²SCAN single point (88 atoms, 120 k-points, spin-polarised): 24 min on 32 vCPUs (Intel Xeon).", "r²SCAN relaxation in a fixed cell, 19 runs (88 atoms, 12 k-points, spin-polarised): from 80 s (4 steps) to 9.7 min (17 steps) on 16 vCPUs, summing to 66 min.", "Together these used 58 vCPU-hours.", "Its runs, timed or not, include those on the perfect crystal, but not any shared ones behind its elements' energies and its competing phases."]}}